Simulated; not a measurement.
{"formula": "RhPt6Sb", "space_group": "P4/mmm", "property": "plasma frequency and Fermi velocity", "method": {"name": "r²SCAN", "program": "The DFT code and BoltzTraP2 26.3.1", "known_error": "In our tests on 28 metals, its plasma frequencies missed the measured ones by 13% in the median and were mostly too high, most of all in the magnets Fe and FeSn, at 1.7 and 2.6 times the measured."}, "notes": ["BoltzTraP2 interpolated the bands from 1309 irreducible k-points. The sums over the Fermi surface are at 300 K, without spin–orbit coupling. The plasma frequency is Drude's, unscreened. All electrons are taken to have one mean free path λ, which isn't calculated. Correlations that make electrons heavier are left out.", "These are the figures of the magnetic order that is given, and can change much with that order.", "The remaining notes are on the crystal's structure and ground state.", "The magnetic orders were compared without spin–orbit coupling, which is strong on Rh, and can change which is lowest.", "r²SCAN can give a metal moments that are too large, or that the real one lacks, and can choose the wrong order."], "caution": "The crystal's structure or ground state is in some doubt; see the notes after the results.", "structure": {"cell": {"a": 3.989, "c": 7.951}, "sites": [["Rh", "1a", 0, 0, 0], ["Pt", "1c", 0.5, 0.5, 0], ["Pt", "1d", 0.5, 0.5, 0.5], ["Pt", "4i", 0, 0.5, 0.2425], ["Sb", "1b", 0, 0, 0.5]], "relaxed_in": "r²SCAN", "starting_structure": "a calculated one from the Alexandria database"}, "values": {"plasma_frequency_eV": 2.64, "rms_fermi_velocity_1e5_m_per_s": 2.02, "resistivity_times_mean_free_path_1e-16_ohm_m2": 15.8, "lowest_plasma_frequency_eV": 2.12, "highest_plasma_frequency_eV": 2.86, "resistivity_times_mean_free_path_along_best_axis_1e-16_ohm_m2": 13.6, "resistivity_times_mean_free_path_along_worst_axis_1e-16_ohm_m2": 23.2}, "ground_state": {"method": "r²SCAN", "program": "dft", "energy_above_hull_meV_per_atom": 93, "magnetic_order": "antiferromagnetic", "kind_of_order_is_decided_in_this_method": false}, "notes_on_the_results": {"notes": ["The plasma frequency is 2.86 eV in the ab plane and 2.12 along c, with a root mean square of 2.64. On their own k-mesh, these sums have 1.03 states per eV and atom at the Fermi level.", "The resistivity times λ is 13.6 × 10⁻¹⁶ Ω m² in the ab plane and 23.2 along c, with a harmonic mean of 15.8.", "The remaining notes are on the crystal's structure and ground state.", "The magnetic order is undecided, since the lowest states are too close to rank with confidence."]}, "run_times": {"this_property": ["r²SCAN single point with band energies, 13 runs (16 atoms, 324 k-points, spin-polarised): from 21 s (bands at 40 k-points) to 1.8 min (bands at 320 k-points) on 16 vCPUs (AMD EPYC), summing to 14 min.", "BoltzTraP2, band interpolation and Boltzmann transport, 5 runs (16 atoms): from 5 s (30 bands, 40 irreducible k-points) to 24 s (30 bands, 1,309 irreducible k-points) on 4 vCPUs (Intel Xeon), summing to 51 s.", "Together these used 3.9 vCPU-hours."]}}